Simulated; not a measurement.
{"formula": "V3GaN", "space_group": "Cmcm", "property": "Bader charges", "method": {"name": "r²SCAN, with Bader's analysis of the density", "program": "our DFT code", "known_error": "In our tests on over 100 crystals, our DFT code's and VASP's mean charges of an element differed by 0.01 e in the median, and by about 0.3 e at most, in perchlorates, where our DFT code's match a calculation with all the electrons."}, "notes": ["Sites are numbered by element in the order of the structure's list, and are given only where an element's atoms differ by 0.05 e or more.", "A Bader charge is not an oxidation state: in a salt it's usually smaller, and in an alloy it also counts how the atoms share the space.", "Our own script averages the atoms' charges, and gives any maximum of the density on a bond between two like atoms of a non-metal or metalloid to those atoms.", "Electrons between the atoms, as in an electride, count as an atom's unless the density has a maximum there."], "caution": "The crystal's structure or ground state is in some doubt; see the notes after the results.", "values": {"mean_charges_e": {"V": 0.97, "Ga": -1.13, "N": -1.78}, "charges_of_unlike_sites_e": {"V1": 0.9, "V2": 1.0}, "mean_basin_volumes_Å3": {"V": 10.6, "Ga": 17.8, "N": 9.7}}, "structure": {"cell": {"a": 2.972, "b": 10.167, "c": 7.837}, "sites": [["V", "4c", 0, 0.0326, 0.25], ["V", "8f", 0, 0.3738, 0.0463], ["Ga", "4c", 0, 0.741, 0.25], ["N", "4a", 0, 0, 0]], "relaxed_in": "r²SCAN", "starting_structure": "a calculated one from the Materials Project"}, "ground_state": {"method": "r²SCAN", "program": "our DFT code", "energy_above_hull_meV_per_atom": 4, "magnetic_order": "antiferromagnetic", "kind_of_order_is_decided_in_this_method": false}, "notes_on_the_results": {"notes": ["The remaining notes are on the crystal's structure and ground state.", "The magnetic order is undecided, since the lowest states are too close to rank with confidence. DFT often gives a metal weak moments that the real one lacks, so this one's may not be real."]}, "run_times": {"this_property": ["Our DFT code, r²SCAN single point with Bader charges (10 atoms, 800 k-points, spin-polarised): 83 s on 16 vCPUs (AMD EPYC)."]}}